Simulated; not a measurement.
{"formula": "Rb3PuO4", "space_group": "P2/c", "property": "electric field gradients and quadrupole couplings", "method": {"name": "r²SCAN+U (U = 1 eV on Pu)", "program": "dft", "known_error": "In our tests on 74 crystals, none a known magnet or with a U, 83 quadrupole couplings lay typically 10% from the measured ones, but small ones can be far off, and in four salts with nearly degenerate d orbitals Fe's Mössbauer splittings were mostly 1.6 to 3 times too large."}, "notes": ["The gradients are for atoms at rest. Vzz is the tensor's principal value of largest size. A coupling is the size of eQVzz/h, for the isotope's tabulated quadrupole moment Q (Stone, IAEA, INDC(NDS)-0833, 2021). A site's number counts its element's sites in the structure's order.", "Spin–orbit coupling is left out, which can move the gradients at and beside Pu. In our tests it moved some heavy elements' by next to nothing, and Bi's in Bi₂Se₃ by over half.", "The remaining notes are on the crystal's structure and ground state.", "r²SCAN+U can choose the wrong magnetic order, or give one to a crystal that really has none."], "caution": "Some of these results are doubtful; see the notes after them.", "structure": {"cell": {"a": 6.882, "b": 7.762, "c": 6.31, "beta": 108.96}, "sites": [["Rb", "2e", 0, 0.1167, 0.25], ["Rb", "2e", 0, 0.6365, 0.25], ["Rb", "2f", 0.5, 0.3879, 0.25], ["Pu", "2f", 0.5, 0.8922, 0.25], ["O", "4g", 0.3006, 0.2954, 0.5764], ["O", "4g", 0.3274, 0.0841, 0.0126]], "relaxed_in": "r²SCAN+U (U = 1 eV on Pu)", "starting_structure": "a calculated one from the Alexandria database"}, "values": {"sites": {"Rb1": {"Vzz_1e21_V_per_m2": -14.5, "asymmetry": 0.14, "Vzz_axis": "at 33° to its shortest bond (to O)", "isotope": "87Rb", "quadrupole_coupling_size_MHz": 46.8, "highest_NQR_line_MHz": 23.5}, "Rb2": {"Vzz_1e21_V_per_m2": -14.6, "asymmetry": 0.15, "Vzz_axis": "at 14° to its shortest bond (to O)", "isotope": "87Rb", "quadrupole_coupling_size_MHz": 47.0, "highest_NQR_line_MHz": 23.6}, "Rb3": {"Vzz_1e21_V_per_m2": -10.2, "asymmetry": 0.76, "Vzz_axis": "along b", "isotope": "87Rb", "quadrupole_coupling_size_MHz": 32.9, "highest_NQR_line_MHz": 18.0}, "Pu": {"Vzz_1e21_V_per_m2": null}, "O1": {"Vzz_1e21_V_per_m2": 3.62, "asymmetry": 0.86, "isotope": "17O", "quadrupole_coupling_size_MHz": 2.24, "highest_NQR_line_MHz": 0.607}, "O2": {"Vzz_1e21_V_per_m2": -3.82, "asymmetry": 0.72, "isotope": "17O", "quadrupole_coupling_size_MHz": 2.37, "highest_NQR_line_MHz": 0.655}}}, "ground_state": {"method": "r²SCAN+U", "program": "dft", "energy_above_hull_meV_per_atom": 0, "magnetic_order": "ferromagnetic", "kind_of_order_is_decided_in_this_method": false}, "notes_on_the_results": {"notes": ["In 10²¹ V/m², Vzz comes out as +29.1 (asymmetry 0.72) at Pu. That isn't given as a value, since the f shell may be partly filled, and this calculation can't be relied on for which of its orbitals are filled.", "The gradients are those of the magnetic state, whose order, uneven filling of the orbitals or slight distortion can give a site a gradient or an asymmetry that the structure's symmetry forbids. Where it makes a site's atoms differ, the largest is given. Vzz runs from −3.82 to −3.64 at O2. An NQR line leaves out the hyperfine field of that order, which would split it.", "Where the asymmetry is near 1, Vzz's sign and axis say little.", "The remaining notes are on the crystal's structure and ground state.", "The ground state's moments on plutonium are the spins alone, without the orbital moments that spin–orbit coupling brings. The real moments on plutonium, and their order, may be quite different, or they may vanish.", "The magnetic order is undecided, since the lowest states are too close to rank with confidence.", "An order of the f orbitals shifts atoms by up to 0.01 Å, which is averaged out in the structure that is given.", "The electrons with a U may settle in several states, and this is the lowest that a search found in this cell."]}, "run_times": {"this_property": ["r²SCAN+U single point with electric field gradients (16 atoms, 120 k-points, spin-polarised): 88 s on 16 vCPUs (Intel Xeon)."]}}